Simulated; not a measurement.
{"formula": "ZrPd6Sb", "space_group": "P4/mmm", "property": "Bader charges", "method": {"name": "r²SCAN, with Bader's analysis of the density", "program": "our DFT code", "known_error": "In our tests on over 100 crystals, our DFT code's and VASP's mean charges of an element differed by 0.01 e in the median, and by about 0.3 e at most, in perchlorates, where our DFT code's match a calculation with all the electrons."}, "notes": ["A Bader charge is not an oxidation state: in a salt it's usually smaller, and in an alloy it also counts how the atoms share the space.", "Our own script averages the atoms' charges, and gives any maximum of the density on a bond between two like atoms of a non-metal or metalloid to those atoms.", "Electrons between the atoms, as in an electride, count as an atom's unless the density has a maximum there.", "The values leave out spin–orbit coupling."], "structure": {"cell": {"a": 5.681, "c": 3.997}, "sites": [["Zr", "1a", 0, 0, 0], ["Pd", "2f", 0, 0.5, 0], ["Pd", "4k", 0.2456, 0.2456, 0.5], ["Sb", "1c", 0.5, 0.5, 0]], "relaxed_in": "r²SCAN", "starting_structure": "a calculated one from the Alexandria database"}, "values": {"mean_charges_e": {"Zr": 1.82, "Pd": -0.39, "Sb": 0.54}, "mean_basin_volumes_Å3": {"Zr": 12.4, "Pd": 16.5, "Sb": 17.7}}, "ground_state": {"method": "r²SCAN", "program": "our DFT code", "energy_above_hull_meV_per_atom": 50, "magnetic_order": "none"}, "run_times": {"this_property": ["Our DFT code, r²SCAN single point with Bader charges (8 atoms, 648 k-points): 25 s on 4 vCPUs (AMD EPYC)."]}}